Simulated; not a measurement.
{"formula": "Cs3Rb2InCl6", "space_group": "C2/m", "property": "effective masses", "method": {"name": "r²SCAN+rVV10 without spin–orbit coupling or phonons, as the bare bands' conductivity masses, averaged over each edge's carriers at 300 K", "program": "The DFT code and BoltzTraP2 26.3.1", "known_error": "We have no test on bands as narrow as its holes', whose masses depend strongly on the functional, and whose real carriers often hop as small polarons, while in our tests the electrons' masses of 12 semiconductors were 8% off HSE06's."}, "notes": ["A carrier's mass is the harmonic mean over directions.", "The distance to the next band is the least at one k-point, among the states within 0.1 eV of the edge.", "Values are capped at 50 mₑ. A heavier mass is only rough, and the interpolation's noise can make it far too light.", "Coordinates of k are in the reciprocal axes of the conventional cell.", "The remaining notes are on the crystal's structure and ground state.", "The gap of a halide in r²SCAN+rVV10 is typically 25 to 35% too narrow, by our tests."], "caution": "Some of these results are doubtful; see the notes after them.", "structure": {"cell": {"a": 20.636, "b": 4.73, "c": 9.473, "beta": 103.49}, "sites": [["Cs", "2a", 0, 0, 0], ["Cs", "4i", 0.3338, 0, 0.6636], ["Rb", "4i", 0.334, 0, 0.1666], ["In", "2c", 0, 0, 0.5], ["Cl", "4i", 0.1608, 0, 0.5934], ["Cl", "4i", 0.1704, 0, 0.076], ["Cl", "4i", 0.4964, 0, 0.2642]], "relaxed_in": "r²SCAN+rVV10", "starting_structure": "a calculated one from the Alexandria database"}, "values": {"electron_mass_mₑ": 0.79, "electron_masses_by_direction_mₑ": {"along b": 0.48, "along c": 0.59, "normal to the bc plane": "over 50"}, "electron_density_of_states_mass_mₑ": 1.6, "effective_density_of_conduction_states_at_300_K_per_cm3": 5e+19, "conduction_bottom_at": "zone-boundary point k = (1, 0, −0.5)", "distance_to_the_next_conduction_band_eV": 0.58, "hole_mass_mₑ": 4.3, "hole_masses_by_direction_mₑ": {"along b": 2.3, "along c": 3.9, "normal to the bc plane": "over 50"}, "hole_density_of_states_mass_mₑ": 4.8, "effective_density_of_valence_states_at_300_K_per_cm3": 2.6e+20, "valence_top_at": "zone-boundary point k = (0.5, 0.5, −0.5)", "distance_to_the_next_valence_band_eV": 1.54}, "ground_state": {"method": "r²SCAN+rVV10", "program": "dft", "energy_above_hull_meV_per_atom": 61, "magnetic_order": "none"}, "notes_on_the_results": {"notes": ["Electrons, whose edge lies at the zone-boundary point k = (1, 0, −0.5): 0.48 mₑ along b, 0.59 along c and 140 normal to the bc plane, with a harmonic mean of 0.79. Their density-of-states mass, with all bands and valleys, is 1.59 mₑ. At the edge's own wavevector, the next band lies 0.73 eV higher. Among the states within 0.1 eV of the edge, that vertical distance falls to about 0.58 eV.", "Holes, whose edge lies at the zone-boundary point k = (0.5, 0.5, −0.5): 2.29 mₑ along b, 3.90 along c and 340 normal to the bc plane, with a harmonic mean of 4.31. Their density-of-states mass, with all bands and valleys, is 4.75 mₑ. At the edge's own wavevector, the next band lies 1.68 eV lower. Among the states within 0.1 eV of the edge, that vertical distance falls to about 1.54 eV.", "HSE06 puts the conduction bottom at zone-boundary point k = (0, 0, 0.5), so the electrons' masses may differ from these."]}, "run_times": {"this_property": ["r²SCAN+rVV10 single point with band energies, 5 runs (12 atoms, 24 k-points): from 8 s (bands at 40 k-points) to 44 s (bands at 273 k-points) on 16 vCPUs (Intel Xeon), summing to 2.1 min.", "BoltzTraP2, band interpolation and Boltzmann transport (12 atoms, 2 bands, 530 irreducible k-points): 5 s on 4 vCPUs (AMD EPYC).", "Together these used 35 vCPU-minutes."]}}